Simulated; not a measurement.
{"formula": "K2CeNp2S6", "space_group": "C2/m", "property": "relaxed structure and formation energy", "method": {"name": "r²SCAN+rVV10", "program": "dft", "known_error": "On compounds of Pa to Cm in our tests, with or without rVV10, it missed over 50 measured formation enthalpies by 0.07 to 0.08 eV per atom and 147 volumes by 2.2% on average."}, "notes": ["A learned potential took the relaxation's first steps, and DFT finished it. No distortion of lower symmetry was looked for, except any that an order of spins or orbitals brings, so the crystal may be unstable against one.", "The values with spin–orbit coupling rest on a further run, with no atom moved and the spins started along c. All the others leave it out. With Pa to Cm we haven't tested the coupling's effect on the formation energy against measurement, and it can differ much between functionals and between programs.", "The hull is built from a list of measured and predicted phases of these elements, in the same method. Most of those were relaxed by a learned potential and then loosely by DFT, which in a few left the potential's cell as it was.", "In our tests the cohesive energies of Th to Cm missed by up to 1 eV per atom.", "A label such as S1 counts that element's sites, in the structure's order.", "The formation energy is relative to bcc K, fcc Ce, α-Np and orthorhombic S₈.", "Our list of phases has no other structure of this formula, so none was compared.", "r²SCAN leaves the 4f electron of trivalent Ce at the Fermi level, which can make an insulator a metal. A partly filled 4f shell has several states in r²SCAN, and a calculation can end in one that is up to 0.1 eV per atom above the lowest.", "A partly filled 5f shell has several states in r²SCAN, and a calculation can end in one that is up to 0.1 eV per atom above the lowest, with another gap and another ranking of the magnetic orders.", "The moments on neptunium are the spins alone, without the orbital moment, which opposes the spin and is usually as large or larger. The real moments on neptunium, and their order, may be quite different, or they may vanish.", "Neptunium has no stable isotope, so this crystal is radioactive.", "Its two gaps alone don't show whether spin–orbit coupling has inverted the bands.", "r²SCAN+rVV10 can choose the wrong magnetic order, or give one to a crystal that really has none.", "The moment on Ce is the spin alone, without the orbital moment, which opposes the spin and is usually larger."], "caution": "Some of these results are doubtful; see the notes after them.", "structure": {"cell": {"a": 7.088, "b": 12.276, "c": 7.706, "beta": 107.75}, "sites": [["K", "4g", 0, 0.1671, 0], ["Ce", "2c", 0, 0, 0.5], ["Np", "4h", 0, 0.3345, 0.5], ["S", "4i", 0.2639, 0, 0.299], ["S", "8j", 0.2316, 0.1683, 0.6997]], "relaxed_in": "r²SCAN+rVV10", "before_relaxation": {"source": "a calculated one from the Alexandria database", "space_group": "C2/m", "cell": {"a": 7.044, "b": 12.267, "c": 7.844, "beta": 107.32}, "sites": [["K", "4g", 0, 0.1662, 0], ["Ce", "2c", 0, 0, 0.5], ["Np", "4h", 0, 0.3345, 0.5], ["S", "4i", 0.2742, 0, 0.3045], ["S", "8j", 0.2326, 0.1722, 0.6936]]}}, "values": {"formation_energy_eV_per_atom": -1.976, "energy_above_hull_meV_per_atom": 38, "cohesive_energy_eV_per_atom": 5.11, "band_gap_eV": 0.22, "gap_is_direct": false, "least_direct_gap_eV": 0.27, "density_g_per_cm3": 4.6, "volume_Å3_per_atom": 29.03, "magnetic_order": "ferromagnetic", "kind_of_order_is_decided_in_this_method": false, "net_moment_μB_per_formula_unit": 8.0, "formation_energy_with_spin_orbit_eV_per_atom": -1.952, "band_gap_with_spin_orbit_eV": 0.14, "dimensions_of_bonding": 3, "is_polar": false, "nearest_neighbours_Å": {"Ce–S": 2.77, "Np–S": 2.77, "K–S": 3.22}, "neighbours": {"K": "6 S at 3.22 Å [KS₆ octahedron, angles 78 to 102°]", "Ce": "6 S (2 at 2.77 and 4 at 2.79 Å) [CeS₆ octahedron, angles 85 to 95°]", "Np": "6 S (2 at 2.77, 2 at 2.78 and 2 at 2.79 Å) [NpS₆ octahedron, angles 85 to 96°]", "S1": "1 Ce at 2.77 Å, 2 Np at 2.78 Å and 2 K at 3.22 Å", "S2": "2 Np at 2.77 and 2.79 Å, 1 Ce at 2.79 Å and 2 K at 3.22 Å"}, "lowest_mixture_of_other_formulas": [{"formula": "Np3S5", "space_group": "Pnma", "share_of_atoms": 0.364, "formation_energy_eV_per_atom": -2.07, "structure_is_from": "the Materials Project"}, {"formula": "KCeS2", "space_group": "R-3m", "share_of_atoms": 0.364, "formation_energy_eV_per_atom": -2.144, "structure_is_from": "the Materials Project"}, {"formula": "K2NpS3", "space_group": "C2/m", "share_of_atoms": 0.273, "formation_energy_eV_per_atom": -1.769, "structure_is_from": "Alexandria"}], "energy_above_that_mixture_meV_per_atom": 38}, "notes_on_the_results": {"notes": ["Through its 6 S, Ce shares edges with 6 Np. Through its 6 S, Np shares edges with 3 Ce and 3 Np. That count leaves out K.", "The magnetic order is undecided, since the lowest states are too close to rank with confidence.", "The band gap is indirect, from a point near k = (0, 0.66, 0) to the zone-boundary point k = (0, 1, 0.5). Both edges of the gap belong to the majority spin. The least direct gap within one spin lies at a point near k = (0, 0.89, 0). r²SCAN puts the filled 5f levels of neptunium too high and the empty ones too low, so the real gap may be much wider than r²SCAN's. Here k is in the reciprocal axes of the conventional cell.", "A run with spin–orbit coupling can settle in several states, so it was started both afresh and from the saved density of a run without the coupling. The start from the density gives the values with the coupling, since it ended 19 meV per Ce or Np atom below the fresh start, which had no gap, or one under 0.05 eV. These starts can't rule out a still lower state. Each run that read the density was on the DFT code, and its time includes a repeat of the run that saved it."]}, "run_times": {"relaxation_and_ground_state": ["The learned potential PET-OMat, first guess at the structure, which DFT may not use (11 atoms): 8 s on 4 vCPUs (AMD EPYC).", "r²SCAN+rVV10 single point (11 atoms, 30 k-points, spin-polarised): 2.0 min on 4 vCPUs (Intel Xeon).", "r²SCAN+rVV10 single point, 21 runs (spin-polarised): from 30 s (11 atoms, 63 k-points, light settings) to 14 min (22 atoms, 81 k-points) on 16 vCPUs, summing to 75 min.", "r²SCAN+rVV10 relaxation (11 atoms, 4×4×4 k-mesh, spin-polarised, 7 steps): 8.3 min on 16 vCPUs (Intel Xeon).", "r²SCAN+rVV10 relaxation, 4 runs (22 atoms, spin-polarised): from 28 min (60 k-points, 8 steps) to 69 min (90 k-points, 8 steps) on 32 vCPUs, summing to 3.3 h.", "r²SCAN+rVV10 relaxation, with its SCF unconverged, 4 runs (22 atoms, spin-polarised): from 4.7 min (60 k-points) to 13 min (90 k-points) on 16 vCPUs, summing to 37 min.", "r²SCAN+rVV10 single point with band energies, 4 runs (11 atoms, spin-polarised): from 34 s (36 k-points, bands at 17 k-points) to 2.2 min (162 k-points, bands at 139 k-points) on 16 vCPUs, summing to 4.9 min.", "r²SCAN+rVV10+SOC single point with band energies (11 atoms, 36 k-points, bands at 17 k-points): 2.1 min on 16 vCPUs (AMD EPYC).", "r²SCAN+rVV10+SOC single point with band energies, 2 runs (11 atoms, 36 k-points): 14 min (bands at 17 k-points) and 64 min (with a search for the band edges over many further k-points) on 4 vCPUs (Intel Xeon).", "Together these used 144 vCPU-hours."]}}